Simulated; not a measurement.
{"formula": "C18H20CuN6O14", "space_group": "P-1", "property": "band gap", "method": {"name": "HSE06, without phonons or spin–orbit coupling", "program": "dft", "known_error": "In our tests on nine magnetic oxides of copper, HSE06's gap was always wider than the measured one, by 1.4 eV on average."}, "notes": ["The least direct gap is taken within one spin.", "Excitations within a partly filled d shell can absorb light far below this gap.", "Coordinates of k are in the reciprocal axes of the conventional cell.", "The remaining notes are on the crystal's structure and ground state.", "r²SCAN+rVV10 can choose the wrong magnetic order, or give one to a crystal that really has none."], "caution": "The crystal's structure or ground state is in some doubt; see the notes after the results.", "values": {"band_gap_eV": 2.93, "gap_type": "indirect", "valence_top_at": "Γ", "conduction_bottom_at": "zone-boundary point k = (0, 0, 0.5)", "least_direct_gap_eV": 3.04, "least_direct_gap_at": "zone-boundary point k = (0, 0.5, 0.5)", "sizes_of_the_largest_moments_within_atomic_spheres_μB": {"Cu": 0.76}}, "structure": {"cell": {"a": 6.748, "b": 7.777, "c": 10.937, "alpha": 77.42, "beta": 86.31, "gamma": 75.26}, "sites": [["Cu", "1a", 0, 0, 0], ["C", "2i", 0.0271, 0.6364, 0.7522], ["C", "2i", 0.1082, 0.0842, 0.7368], ["C", "2i", 0.2708, 0.1688, 0.7654], ["C", "2i", 0.2814, 0.1509, 0.3536], ["C", "2i", 0.3081, 0.1858, 0.8899], ["C", "2i", 0.3889, 0.229, 0.6657], ["C", "2i", 0.475, 0.2676, 0.899], ["C", "2i", 0.4055, 0.6776, 0.2009], ["C", "2i", 0.4506, 0.6958, 0.3185], ["O", "2i", 0.0171, 0.9641, 0.1782], ["O", "2i", 0.099, 0.0635, 0.627], ["O", "2i", 0.2122, 0.1286, 0.9879], ["O", "2i", 0.1907, 0.5683, 0.4109], ["O", "2i", 0.3939, 0.3285, 0.0952], ["O", "2i", 0.3528, 0.6844, 0.5238], ["O", "2i", 0.2868, 0.7261, 0.962], ["N", "2i", 0.0577, 0.2281, 0.3615], ["N", "2i", 0.3248, 0.6457, 0.4235], ["N", "2i", 0.5299, 0.2906, 0.0189], ["H", "2i", -0.0112, 0.1185, 0.3732], ["H", "2i", -0.0328, 0.5174, 0.7593], ["H", "2i", -0.0191, 0.6976, 0.8331], ["H", "2i", 0.0219, 0.2826, 0.4396], ["H", "2i", 0.1931, 0.6003, 0.7431], ["H", "2i", 0.3104, 0.0925, 0.2706], ["H", "2i", 0.3264, 0.0463, 0.4378], ["H", "2i", 0.3617, 0.2576, 0.3458], ["H", "2i", 0.2808, 0.6209, 0.1865], ["H", "2i", 0.3563, 0.2152, 0.5735]], "relaxed_in": "r²SCAN+rVV10", "starting_structure": "a measured one from the Crystallography Open Database"}, "ground_state": {"method": "r²SCAN+rVV10", "program": "dft", "energy_above_hull_meV_per_atom": 399, "band_gap_eV": 1.75, "magnetic_order": "ferromagnetic", "kind_of_order_is_decided_in_this_method": false}, "notes_on_the_results": {"notes": ["At their nearest, the two edges' k-points lie 0.29 Å⁻¹ apart.", "Both edges belong to the minority spin.", "The remaining notes are on the crystal's structure and ground state.", "The crystal's relaxation moved far from the starting structure.", "Its volume ends 8% smaller and its cell's b ends 8% shorter than in the measured structure from which it began. The calculation leaves out thermal and zero-point expansion.", "The magnetic order is undecided, since the lowest states are too close to rank with confidence."]}, "run_times": {"this_property": ["HSE06 single point with band energies (59 atoms, 18 k-points, bands at 8 k-points, spin-polarised): 75 s on 32 vCPUs (Intel Xeon)."]}}